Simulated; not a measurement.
{"material": "amorphous Ge₄₂As₇Te₂₉Se₂₂", "family": "selector and phase-change alloys", "design": {"base": "Ge", "second": "Se", "second_percent": 22, "third": "As", "third_percent": 7, "fourth": "Te", "fourth_percent": 29}, "nominal_atomic_percent": {"As": 7.0, "Ge": 42.0, "Se": 22.0, "Te": 29.0}, "method": "One cell of this glass, which learned potentials quenched from the melt and DFT then relaxed. One cell's values scatter about the glass's. The melts were cooled under a load, which was chosen to bring six trial glasses near their measured densities. So fast a quench leaves more disorder than a real glass has, and the composition may really crystallise or unmix. VASP then calculated the cells in r²SCAN+rVV10 at one k-point, without spin. A cell counts as relaxed if no force is over 0.15 eV/Å. A learned potential proposes how the ions follow a strain or a field, and directions in which it slides are pinned. That can leave one cell's modulus a fifth too high. The moduli are Voigt's averages, an upper bound. Neighbours are counted within 0.4 Å of the sum of their covalent radii but not across four-membered rings, and their means are over the atoms. The mean bond length averages each kind of bond's median. The formation energy is from the elements' crystals and molecules, whose runs had their own cutoff and k-meshes, with no correction. The electrons' responses are plain r²SCAN's. The spectrum is of independent electrons on a finer mesh, with the empty bands raised by HSE06's shift. Tauc's line is fitted where α is 100,000 to 400,000 per cm. The index is at 1550 nm, from that spectrum alone. The index leaves out the defects' absorption, below the Tauc gap or under 0.25 eV in r²SCAN. A nearly gapless cell's index can be a fifth from the others'.", "check_against_measurements": {"summary": "Against measurements on chalcogenide films and glasses, this method's mean error, and its root-mean-square error in a change, were: density 3% low and 4% (32 cases, and 1 with no value); Young's modulus 14% low and 20% (32 cases); index 7% high and 11% (18 cases); dielectric constant κ 4% high and 24% (8 cases, and 2 with no value); Tauc gap 22% low and 29% (27 cases). Over amorphous materials of all sorts, they were 1% high and 2% for 50 bond lengths, and 1% high and 13% for 53 coordination numbers. Between like materials the Tauc gap did no better than predicting no change. There were too few cases to judge dielectric constant κ. No formation energy or thermal conductivity was compared.", "properties": {"density": {"bar": "met", "least_change_taken_as_resolved": "10%"}, "Young's modulus": {"bar": "missed, with an error in a change of 20%, against a bar of 13% and 44% for predicting no change", "least_change_taken_as_resolved": "22%"}, "refractive index": {"bar": "missed, with an error in a change of 11%, against a bar of 3.5% and 22% for predicting no change", "least_change_taken_as_resolved": "13%"}, "mean bond length": {"bar": "missed, with an error in a change of 2.7% among films, against a bar of 2% and 22% for predicting no change", "least_change_taken_as_resolved": "4%"}, "mean coordination number": {"bar": "missed, with an error in a change of 13% (15% among films), against a bar of 10% and 69% for predicting no change", "least_change_taken_as_resolved": "17%"}}, "failed": {"Tauc gap, between like materials": "an error in a change of 29%, against a bar of 9% and 24% for predicting no change"}}, "atoms_in_the_cell": {"As": 8, "Ge": 42, "Se": 22, "Te": 29}, "density_g_per_cm3": 5.026, "youngs_modulus_gpa": 25.471, "mean_coordination": 2.911, "mean_bond_length_angstrom": 2.558, "formation_energy_ev_per_atom": -0.018, "static_dielectric_constant": 18.187, "refractive_index": 3.793, "tauc_gap_ev": 0.799, "bulk_modulus_gpa": 18.636, "shear_modulus_gpa": 10.01, "electronic_dielectric_constant": 11.79, "hse06_gap_between_levels_at_gamma_ev": 0.777, "failures": [], "structure_from_the_learned_potential": {"cubic_cell_side_angstrom": 14.42, "positions_angstrom": {"As": [[2.972, 9.651, 3.205], [10.156, 13.563, 3.726], [6.197, 8.523, 1.564], [1.483, 11.489, 2.406], [3.842, 3.185, 13.724], [0.313, 1.096, 0.137], [1.685, 7.835, 2.069], [4.691, 10.486, 1.654]], "Ge": [[3.5, 1.624, 11.832], [1.001, 12.11, 4.725], [0.759, 6.094, 9.444], [1.23, 9.228, 7.179], [14.349, 9.603, 2.201], [13.855, 2.575, 11.106], [14.35, 5.56, 7.066], [4.978, 13.142, 4.401], [13.29, 6.707, 4.016], [10.901, 1.086, 8.83], [13.774, 1.699, 7.385], [5.267, 14.369, 8.487], [0.327, 13.292, 10.662], [6.53, 1.966, 7.709], [6.977, 4.862, 5.657], [13.878, 10.609, 5.94], [5.667, 0.588, 10.867], [9.585, 14.103, 14.413], [13.712, 3.127, 13.48], [12.929, 6.699, 14.16], [9.835, 9.622, 0.145], [6.587, 7.579, 7.598], [6.467, 5.451, 8.925], [7.647, 11.705, 11.381], [2.608, 8.358, 14.272], [5.852, 2.065, 3.988], [7.468, 5.013, 1.899], [6.317, 12.129, 8.001], [5.955, 0.885, 1.751], [3.84, 7.906, 10.517], [2.401, 2.073, 0.986], [12.056, 13.904, 5.311], [1.684, 12.47, 8.411], [6.554, 7.419, 12.531], [10.071, 7.848, 12.606], [14.269, 4.202, 3.713], [7.278, 9.26, 10.886], [9.492, 11.436, 5.07], [8.528, 2.249, 9.183], [11.218, 3.705, 1.557], [0.772, 9.77, 10.742], [7.784, 8.29, 4.734]], "Se": [[8.219, 10.098, 3.316], [13.763, 11.351, 11.737], [7.54, 1.998, 11.374], [5.301, 5.783, 11.021], [2.903, 0.173, 8.683], [6.053, 2.617, 0.075], [11.363, 2.999, 13.723], [2.902, 6.876, 8.527], [12.047, 6.597, 11.994], [12.932, 2.452, 2.667], [3.563, 10.477, 13.943], [7.291, 9.597, 14.167], [5.553, 4.416, 3.604], [11.487, 1.655, 6.294], [7.732, 2.333, 5.567], [5.015, 3.833, 7.93], [2.754, 10.876, 10.105], [8.69, 8.5, 6.94], [5.683, 9.24, 9.071], [8.344, 12.679, 9.342], [0.599, 3.436, 6.053], [0.285, 5.119, 0.005]], "Te": [[11.468, 12.923, 1.577], [9.648, 8.618, 10.111], [1.867, 3.117, 10.338], [8.493, 5.799, 13.059], [12.667, 0.272, 11.458], [1.292, 7.167, 5.393], [3.597, 14.256, 1.637], [3.288, 11.685, 6.02], [13.718, 8.481, 8.968], [0.127, 0.137, 4.621], [9.871, 11.795, 12.828], [8.929, 6.029, 4.055], [11.203, 6.333, 1.643], [1.302, 7.578, 12.146], [11.938, 6.025, 6.234], [7.439, 13.156, 5.831], [8.942, 2.738, 2.241], [5.644, 12.954, 12.47], [8.949, 4.814, 8.921], [12.268, 12.185, 7.294], [1.903, 14.122, 12.786], [7.516, 13.271, 1.606], [12.33, 3.508, 9.201], [4.698, 6.737, 0.12], [12.404, 9.671, 3.956], [3.983, 1.06, 5.394], [13.173, 9.323, 14.334], [5.274, 7.815, 5.369], [2.307, 3.862, 2.832]]}}, "structure_relaxed_by_dft": {"cubic_cell_side_angstrom": 14.427, "positions_angstrom": {"As": [[2.995, 9.671, 3.179], [10.176, 13.564, 3.699], [6.308, 8.634, 1.563], [1.49, 11.522, 2.417], [3.786, 3.205, 13.706], [0.266, 1.104, 0.085], [1.716, 7.857, 2.052], [4.738, 10.552, 1.669]], "Ge": [[3.488, 1.578, 11.852], [1.03, 12.101, 4.756], [0.669, 5.995, 9.434], [1.267, 9.192, 7.269], [14.359, 9.624, 2.226], [13.893, 2.595, 11.083], [14.366, 5.531, 7.024], [5.024, 13.191, 4.427], [13.42, 6.758, 3.893], [10.936, 1.046, 8.765], [13.815, 1.661, 7.352], [5.303, 14.283, 8.522], [0.241, 13.333, 10.555], [6.536, 1.9, 7.689], [7.04, 4.892, 5.733], [13.893, 10.635, 6.056], [5.655, 0.59, 10.877], [9.621, 14.102, 14.419], [13.721, 3.188, 13.438], [12.931, 6.703, 14.159], [9.907, 9.675, 0.227], [6.62, 7.59, 7.651], [6.484, 5.408, 8.933], [7.619, 11.686, 11.421], [2.618, 8.419, 14.252], [5.796, 2.15, 4.002], [7.39, 5.039, 1.942], [6.338, 12.03, 7.936], [5.984, 0.988, 1.746], [3.793, 7.827, 10.573], [2.381, 2.028, 0.943], [12.063, 13.934, 5.275], [1.696, 12.446, 8.26], [6.457, 7.193, 12.465], [10.06, 7.848, 12.731], [14.289, 4.208, 3.688], [7.14, 9.238, 11.04], [9.525, 11.464, 5.082], [8.55, 2.153, 9.14], [11.201, 3.709, 1.532], [0.65, 9.806, 10.715], [7.842, 8.334, 4.791]], "Se": [[8.191, 10.14, 3.342], [13.621, 11.401, 11.655], [7.623, 1.863, 11.366], [5.237, 5.608, 11.035], [2.926, 0.109, 8.662], [6.02, 2.76, 0.083], [11.354, 3.057, 13.687], [2.837, 6.816, 8.564], [12.036, 6.629, 11.98], [12.939, 2.461, 2.617], [3.626, 10.528, 13.968], [7.39, 9.774, 14.217], [5.493, 4.528, 3.753], [11.52, 1.706, 6.244], [7.726, 2.392, 5.554], [5.02, 3.798, 7.936], [2.643, 10.908, 10.085], [8.738, 8.562, 6.991], [5.609, 9.213, 9.15], [8.354, 12.481, 9.331], [0.659, 3.404, 6.029], [0.298, 5.137, 0.046]], "Te": [[11.523, 12.915, 1.567], [9.473, 8.49, 10.237], [1.919, 3.136, 10.341], [8.471, 5.785, 13.246], [12.611, 0.336, 11.528], [1.336, 7.176, 5.442], [3.679, 14.255, 1.527], [3.349, 11.64, 6.034], [13.659, 8.423, 8.917], [0.137, 0.115, 4.585], [9.893, 11.779, 12.798], [8.948, 6.058, 4.083], [11.203, 6.339, 1.649], [1.265, 7.638, 12.142], [11.995, 5.952, 6.049], [7.527, 13.224, 5.857], [8.923, 2.754, 2.226], [5.605, 12.936, 12.451], [8.959, 4.738, 9.044], [12.293, 12.308, 7.332], [1.82, 14.117, 12.748], [7.513, 13.343, 1.566], [12.374, 3.47, 9.144], [4.749, 6.809, 0.118], [12.442, 9.699, 4.03], [3.955, 1.066, 5.396], [13.206, 9.339, 14.356], [5.323, 7.924, 5.395], [2.32, 3.81, 2.777]]}}, "run_times": ["melt and quench on a learned NEP in LAMMPS, and an anneal on PET-MAD-S 1.6, 6 runs (99 to 101 atoms): 989 to 1,015 s each on 4 vCPUs (AMD EPYC).", "r²SCAN+rVV10 relaxation in VASP, 6 runs (99 to 101 atoms): 392 to 2,723 s each on 16 vCPUs (AMD EPYC, Intel Xeon).", "r²SCAN response to a field in VASP, 3 runs (99 to 101 atoms): 1,666 to 3,200 s each on 16 vCPUs (AMD EPYC).", "r²SCAN+rVV10 force constants in VASP, 3 runs (99 to 101 atoms): 508 to 692 s each on 16 vCPUs (AMD EPYC, Intel Xeon).", "r²SCAN+rVV10 elastic constants in VASP, 6 runs (99 to 101 atoms): 604 to 1,466 s each on 16 vCPUs (AMD EPYC, Intel Xeon).", "HSE06 levels in VASP, 4 runs (99 to 101 atoms): 197 to 312 s each on 16 vCPUs (AMD EPYC, Intel Xeon).", "r²SCAN optical spectrum in VASP, 4 runs (99 to 101 atoms): 341 to 815 s each on 16 vCPUs (AMD EPYC, Intel Xeon).", "r²SCAN response to a field in VASP, with no result: 125 s on 16 vCPUs (AMD EPYC)."]}